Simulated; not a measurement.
{"formula": "K2Cu2US4", "space_group": "C2/m", "property": "Bader charges", "method": {"name": "r²SCAN, with Bader's analysis of the density", "program": "our DFT code", "known_error": "In our tests on over 100 crystals, our DFT code's and VASP's mean charges of an element differed by 0.01 e in the median, and by about 0.3 e at most, in perchlorates, where our DFT code's match a calculation with all the electrons."}, "notes": ["Sites are numbered by element in the order of the structure's list, and are given only where an element's atoms differ by 0.05 e or more.", "A Bader charge is not an oxidation state: in a salt it's usually smaller, and in an alloy it also counts how the atoms share the space.", "Our own script averages the atoms' charges, and gives any maximum of the density on a bond between two like atoms of a non-metal or metalloid to those atoms.", "The values leave out spin–orbit coupling.", "The remaining notes are on the crystal's structure and ground state.", "A partly filled 5f shell has several states in r²SCAN, and a calculation can end in one that is up to 0.1 eV per atom above the lowest, with another gap and another ranking of the magnetic orders.", "The ground state's moments on uranium are the spins alone, without the orbital moments that spin–orbit coupling brings. The real moments on uranium, and their order, may be quite different, or they may vanish.", "r²SCAN puts the filled 5f levels of uranium too high and the empty ones too low, so the real gap may be much wider than r²SCAN's.", "r²SCAN can choose the wrong magnetic order, or give one to a crystal that really has none."], "caution": "The crystal's structure or ground state is in some doubt; see the notes after the results.", "structure": {"cell": {"a": 14.323, "b": 3.96, "c": 7.561, "beta": 110.1}, "sites": [["K", "4i", 0.1355, 0, 0.5631], ["Cu", "4i", 0.3184, 0, 0.0144], ["U", "2a", 0, 0, 0], ["S", "4i", 0.1999, 0, 0.172], ["S", "4i", 0.478, 0, 0.2336]], "relaxed_in": "r²SCAN", "starting_structure": "a calculated one, made by putting other elements into a structure from the Materials Project or the Crystallography Open Database and relaxing it with the learned potential PET-OMat"}, "values": {"mean_charges_e": {"K": 0.82, "Cu": 0.46, "U": 2.04, "S": -1.15}, "charges_of_unlike_sites_e": {"S1": -1.1, "S2": -1.19}, "mean_basin_volumes_Å3": {"K": 21.0, "Cu": 13.1, "U": 19.3, "S": 28.5}}, "ground_state": {"method": "r²SCAN", "program": "our DFT code", "energy_above_hull_meV_per_atom": 0, "magnetic_order": "antiferromagnetic", "kind_of_order_is_decided_in_this_method": false}, "notes_on_the_results": {"notes": ["The remaining notes are on the crystal's structure and ground state.", "The magnetic order is undecided, since the lowest states are too close to rank with confidence.", "The gap depends on the order: in r²SCAN and on the same k-points, another state, with a net moment of 2.0 μB per formula unit, has a gap that is 0.14 eV narrower."]}, "run_times": {"this_property": ["Our DFT code, r²SCAN single point with Bader charges (18 atoms, 120 k-points, spin-polarised): 1.7 min on 16 vCPUs (Intel Xeon)."]}}